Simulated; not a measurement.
{"formula": "CaGeIrO6", "space_group": "P-31c", "property": "refractive index and optical absorption", "method": {"name": "r²SCAN by independent particles, moved to HSE06's gap, without excitons, local fields, phonons or spin–orbit coupling", "program": "dft", "known_error": "We have no test on magnets, and in our tests on 54 other crystals with direct gaps over 1.2 eV, it missed the refractive index measured below the gap by 3% on average."}, "notes": ["Spin–orbit coupling, which is left out, may change the gap and this spectrum.", "The onsets share the error of HSE06's gap. In our one test on a magnet of a 4d or 5d metal HSE06's gap was about 2 eV wider than the measured one, and in 44 magnetic insulators of 3d metals it missed by 0.7 eV on average.", "The remaining notes are on the crystal's structure and ground state.", "The magnetic orders were compared without spin–orbit coupling, which is strong on Ir, and can change which is lowest.", "r²SCAN can choose the wrong magnetic order, or give one to a crystal that really has none."], "caution": "Some of these results are doubtful; see the notes after them.", "values": {"refractive_index_at_long_wavelengths": 2.43, "electronic_permittivity": 5.91, "refractive_index_at_589_nm": 3.28, "refractive_index_at_589_nm_by_polarisation": {"across c": 3.62, "along c": 2.46}, "birefringence_at_long_wavelengths": 0.406, "birefringence_at_589_nm": 1.735, "abbe_number": null, "onset_of_direct_absorption_at_1_per_μm_eV": 1.9, "onset_above_band_gap_eV": 0.18, "onset_of_direct_absorption_at_10_per_μm_eV": 2.14, "direct_absorption_at_589_nm_per_μm": 5.5, "efficiency_of_an_ideal_solar_cell_0.5_μm_thick_by_direct_absorption_percent": 22.2}, "structure": {"cell": {"a": 5.053, "c": 10.042}, "sites": [["Ca", "2b", 0, 0, 0], ["Ge", "2c", "1/3", "2/3", 0.25], ["Ir", "2d", "2/3", "1/3", 0.25], ["O", "12i", 0.0046, 0.3711, 0.1462]], "relaxed_in": "r²SCAN", "starting_structure": "a calculated one from the Alexandria database"}, "ground_state": {"method": "r²SCAN", "program": "dft", "energy_above_hull_meV_per_atom": 12, "magnetic_order": "antiferromagnetic", "kind_of_order_is_decided_in_this_method": false}, "notes_on_the_results": {"notes": ["Every transition is moved up by 1.19 eV, which makes the least direct gap 1.87 eV, as in HSE06. The band gap in HSE06 is 1.72 eV, and without phonons nothing is absorbed between the two.", "The transition across r²SCAN's least direct gap is weak: its Kane energy 2|p|²/m is 0.05 eV, as a mean over polarisations (0.03 across c and 0.08 along c). That is summed over the 2 transitions within about 0.03 eV of the lowest. No transition at that point up to 3.0 eV higher has a mean Kane energy of 1 eV.", "Some polarisation reaches 1 per μm at 1.87 eV, and at 1.95 eV all of them do, a spread of 0.08 eV. By axis, it is first reached at 1.91 eV across c and 1.88 eV along c.", "Up to 9 eV, the mean ε₂, smoothed, has peaks of 7.2 at 2.5 eV, 4.9 at 3.2 eV and 5.9 at 7.9 eV.", "Light of 589 nm lies above the direct gap, so the index there is the real part of a complex one, which we haven't tested and which can change fast with the wavelength. The mean index rises by 0.0146 from 656 to 486 nm, for an Abbe number of 157.2, which doesn't count, since the crystal absorbs at or near those wavelengths.", "Sunlight (AM1.5G) offers 21.9 mA/cm² above the band gap of 1.72 eV, of which a film 500 nm thick on a mirror, with no reflection at its front, absorbs 17.0 by direct transitions. With only the radiative loss of a perfect absorber with that gap, a film's efficiency would be 22.2%. That is as uncertain as the absorption near the edge.", "The shift exceeds the gap that it corrects, so the strength of the absorption near the edge is uncertain. Where that absorption is strong, the index is uncertain too, even at long wavelengths. In a magnet one shift for all transitions is crude, and those within an ion's own shell, which colour many such crystals, are missing. Its magnetic order, with its orbitals, has less symmetry than the given structure, and so adds to any difference between polarisations. Domains, or warmth, would average that part out. If p, d or f levels of Ir form a band edge, spin–orbit coupling mixes them, which can brighten a weak or forbidden transition, though not one that parity forbids, and can shrink the spread between polarisations.", "The order of its spins splits polarisations that the given structure makes alike, so the spread of the onsets is unsure, and the birefringence may owe something to that order.", "HSE06 can hold up moments and open a false gap in a compound of a 4d or 5d metal that is really a metal, as many ruthenates and molybdates are.", "The remaining notes are on the crystal's structure and ground state.", "The magnetic order is undecided, since the states that were compared may fill their orbitals differently.", "Without a U, the gap in r²SCAN of a compound with moments on an open d shell can be several times too narrow."]}, "run_times": {"this_property": ["HSE06 single point with band energies (36 atoms, 16 k-points, bands at 6 k-points, spin-polarised): 1.7 min on 16 vCPUs (AMD EPYC).", "r²SCAN single point with independent-particle optics, 2 runs (36 atoms, 90 k-points, spin-polarised): 60 s (1 k-point for the optics, 85 empty bands) and 28 min (140 empty bands) on 16 vCPUs (AMD EPYC).", "Together these used 8.3 vCPU-hours."]}}